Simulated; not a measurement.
{"formula": "La5Tl3", "space_group": "I4/mcm", "property": "relaxed structure and formation energy", "method": {"name": "r²SCAN", "program": "our DFT code", "known_error": "On alloys and other crystals with few anions or none in our tests, it missed measured formation enthalpies by 0.05 eV per atom and volumes by 1.5% on average. Its competing phases and elements may have used any of our builds. Put on one zero, their energies agreed within 0.13 meV per atom in nine of ten, but about one magnetic run in fifty ended in another state."}, "notes": ["A learned potential took the relaxation's first steps, and DFT finished it. No distortion of lower symmetry was looked for, except any that an order of spins or orbitals brings, so the crystal may be unstable against one.", "The values with spin–orbit coupling rest on a further run, with no atom moved and the spins started along c. All the others leave it out. In our tests on six compounds, our DFT code and VASP differed by 0.01 eV per atom on average in the coupling's effect on the formation energy.", "The hull is built from a list of measured and predicted phases of these elements, in the same method. Most of those were relaxed by a learned potential and then loosely by DFT, which in a few left the potential's cell as it was.", "Without spin–orbit coupling, which lowers free atoms of Tl, Pb, Bi and Po, the cohesive energy is too high.", "The states at the Fermi level are averaged over about 0.1 eV.", "A label such as La1 counts that element's sites, in the structure's order.", "The formation energy is relative to double hcp La and hcp Tl.", "r²SCAN can give a metal moments that are too large, or that the real one lacks, and can choose the wrong order."], "caution": "Some of these results are doubtful; see the notes after them.", "values": {"formation_energy_eV_per_atom": -0.482, "energy_above_hull_meV_per_atom": 0, "cohesive_energy_eV_per_atom": 3.72, "band_gap_eV": 0.0, "states_at_fermi_level_per_eV_per_atom": 0.72, "unenhanced_sommerfeld_coefficient_mJ_per_K2_per_mol_of_atoms": 1.7, "density_g_per_cm3": 8.15, "volume_Å3_per_atom": 33.29, "magnetic_order": "ferromagnetic", "kind_of_order_is_decided_in_this_method": true, "net_moment_μB_per_formula_unit": 1.1, "formation_energy_with_spin_orbit_eV_per_atom": -0.529, "band_gap_with_spin_orbit_eV": 0.0, "states_at_fermi_level_with_spin_orbit_per_eV_per_atom": 0.94, "dimensions_of_bonding": 3, "is_polar": false, "nearest_neighbours_Å": {"La–La": 3.22, "Tl–Tl": 3.22, "La–Tl": 3.32}, "neighbours": {"La1": "10 La (2 at 3.22 and 8 at 4.13 Å) and 4 Tl at 3.32 Å", "La2": "6 Tl at 3.33 to 3.70 Å and 7 La at 3.53 to 4.13 Å", "Tl1": "2 Tl at 3.22 Å and 8 La at 3.42 Å", "Tl2": "10 La at 3.32 to 3.70 Å"}, "lowest_mixture_of_other_formulas": [{"formula": "La2Tl", "space_group": "P6_3/mmc", "share_of_atoms": 0.75, "formation_energy_eV_per_atom": -0.414, "structure_is_by_analogy": true}, {"formula": "LaTl", "space_group": "P4/mmm", "share_of_atoms": 0.25, "formation_energy_eV_per_atom": -0.54, "structure_is_by_analogy": true}], "energy_above_that_mixture_meV_per_atom": -37}, "structure": {"cell": {"a": 12.862, "c": 6.438}, "sites": [["La", "4b", 0, 0.5, 0.25], ["La", "16k", 0.0879, 0.2179, 0], ["Tl", "4a", 0, 0, 0.25], ["Tl", "8h", 0.1596, 0.6596, 0]], "relaxed_in": "r²SCAN", "before_relaxation": {"source": "a calculated one from the Materials Project", "space_group": "I4/mcm", "cell": {"a": 12.877, "c": 6.393}, "sites": [["La", "4b", 0, 0.5, 0.25], ["La", "16k", 0.0826, 0.2212, 0], ["Tl", "4a", 0, 0, 0.25], ["Tl", "8h", 0.1634, 0.6634, 0]]}}, "notes_on_the_results": {"notes": ["Another structure of this formula, one built by analogy with a form of La₅Ga₃, in space group P4/ncc, lies 10 meV per atom above the crystal.", "The relaxed crystal is itself among the listed phases, one from the Materials Project, and the Materials Project or the COD lists a sample in its space group.", "Spin–orbit coupling's change in the states at the Fermi level is so large that it may come from a sharp peak in the density of states, and is then unreliable.", "Spin–orbit coupling takes its largest spin moment from 0.24 to 0.12 μB."]}, "run_times": {"relaxation_and_ground_state": ["Our DFT code, r²SCAN single point, 10 runs: from 13 s (16 atoms, 81 k-points, light settings) to 7.6 min (32 atoms, 48 k-points, spin-polarised, light settings) on 4 vCPUs, summing to 23 min.", "Our DFT code, r²SCAN single point, 3 runs (spin-polarised, light settings): from 59 s (16 atoms, 6×6×6 k-mesh) to 6.9 min (32 atoms, 108 k-points) on 16 vCPUs, summing to 12 min.", "Our DFT code, r²SCAN single point, 3 runs (spin-polarised): from 5 s (32 atoms, 48 k-points, light settings) to 6 s (64 atoms, 3×3×3 k-mesh, light settings) on one H100 GPU, summing to 16 s.", "Our DFT code, r²SCAN relaxation (16 atoms, 81 k-points, spin-polarised, 5 steps): 3.0 min on 4 vCPUs (Intel Xeon 6975P-C).", "Our DFT code, r²SCAN relaxation, 2 runs (spin-polarised, 7 steps): 5.8 min (32 atoms, 40 k-points) and 15 min (64 atoms, 24 k-points) on 16 vCPUs.", "Our DFT code, r²SCAN relaxation, 2 runs (64 atoms, spin-polarised): 10 s (40 k-points, 3 steps) and 14 s (24 k-points, 5 steps) on one H100 GPU.", "Our DFT code, r²SCAN single point, 2 runs (32 atoms, spin-polarised): 30 s (12 k-points) and 2.5 min (80 k-points) on 16 vCPUs (AMD EPYC).", "Our DFT code, r²SCAN relaxation (32 atoms, 40 k-points, spin-polarised, 4 steps): 2.4 min on 16 vCPUs (AMD EPYC).", "Our DFT code, r²SCAN single point with band energies (16 atoms, 160 k-points, bands at 67 k-points, spin-polarised): 5 s on one H100 GPU.", "Our DFT code, r²SCAN single point with density of states (16 atoms, 45 k-points, 360-point k-mesh for the density of states, spin-polarised): 1.7 min on 4 vCPUs (AMD EPYC 9R45).", "Our DFT code, r²SCAN+SOC single point with density of states (16 atoms, 45 k-points, 360-point k-mesh for the density of states): 8.9 min on 16 vCPUs (AMD EPYC).", "Together these used 14 vCPU-hours and 45 s of an H100."]}}